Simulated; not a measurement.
{"formula": "Sr3Pd2Sb3", "space_group": "Cmcm", "property": "orbital make-up of the electronic states", "method": {"name": "r²SCAN+rVV10, with Löwdin's projections of the states", "program": "our DFT code", "known_error": "In our tests on 61 crystals, our DFT code and VASP agreed within 0.05 eV on a centre and 1 point on a share nine times in ten, but another choice of orbitals often changes a share by 10 to 60% of itself, and typically moves a centre by 0.1 eV, or by 0.3 for an early metal's d and 0.7 for a metal's p."}, "notes": ["Our DFT code projects the states on free atoms' orbitals, made orthogonal by Löwdin's method, and our own script averages over energy, so counts and shares are approximate.", "A shell's centre is the mean energy of the middle 80% of its filled states, over all its element's atoms, and its marks are the means around their 10% and 90% points. Its count includes its share of the bonds, so a formally empty shell has one too.", "Energies are from the Fermi level, and states are counted down to −12 eV, or −17 for Sb 5s and Sb 5p. A shell may have gaps between its marks, so its centre is a mean and needn't be a level. Weight in a distant band can pull a mark far out, and the centre too.", "Densities of states are of both spins, and are converged to about 5%, except beside narrow peaks and in dips. Those at the Fermi level are averaged over about 0.1 eV, so beside a steep edge they take in its tail.", "The rest of the states lies in shells that aren't named, such as most elements' outer s, or in no orbital, as between the atoms. Most metals' empty p shells aren't projected on, so their neighbours' counts and shares take in part of that weight.", "The empty d shell of Sr is projected on for the shares, and not for the counts.", "The d shell of Sr is wide enough to take in part of the neighbours' states, so its weight at the Fermi level can be too high.", "These states are calculated without spin–orbit coupling, which would split Sb 5p."], "structure": {"cell": {"a": 4.734, "b": 11.429, "c": 15.817}, "sites": [["Sr", "4c", 0, 0.1283, 0.25], ["Sr", "8f", 0, 0.4103, 0.1096], ["Pd", "8f", 0, 0.2982, 0.5965], ["Sb", "4c", 0, 0.8274, 0.25], ["Sb", "8f", 0, 0.1222, 0.0362]], "relaxed_in": "r²SCAN+rVV10", "starting_structure": "a calculated one from the Alexandria database"}, "values": {"filled_shells": {"Pd 4d": {"electrons_per_atom": 9.5, "centre_eV": -2.83, "lower_mark_eV": -4.0, "upper_mark_eV": -1.4}, "Sb 5s": {"electrons_per_atom": 1.7, "centre_eV": -9.42, "lower_mark_eV": -10.6, "upper_mark_eV": -5.8}, "Sb 5p": {"electrons_per_atom": 4.2, "centre_eV": -2.57, "lower_mark_eV": -4.5, "upper_mark_eV": -0.6}}, "states_at_the_fermi_level_per_eV_per_atom": 0.28, "mean_states_per_eV_per_atom_in_ranges_from_the_fermi_level": {"−1.5 to 0 eV": 0.59, "−0.3 to 0 eV": 0.36, "0 to 0.3 eV": 0.24, "0 to 1.5 eV": 0.35}, "shares_at_the_fermi_level_percent": {"Sb 5p": 47, "Sr 4d": 24, "Pd 4d": 22, "Sb 5s": 3, "the rest": 5}, "states_at_the_fermi_level_per_eV_per_atom_of_its_element": {"Sr 4d": 0.18, "Pd 4d": 0.24, "Sb 5s": 0.019, "Sb 5p": 0.34}}, "ground_state": {"method": "r²SCAN+rVV10", "program": "our DFT code", "energy_above_hull_meV_per_atom": 13, "magnetic_order": "none"}, "notes_on_the_results": {"notes": ["Within 1.5 eV of the Fermi level the density of states, per eV and atom and averaged over about 0.1 eV, is highest (0.94) at the lower end of that range. Within 1.5 eV of the Fermi level it is lowest (0.16) at +0.45 eV."]}, "run_times": {"this_property": ["Our DFT code, r²SCAN+rVV10 single point with density of states, 2 runs (16 atoms, 192 k-points, 1,125-point k-mesh for the density of states): 63 to 83 s each on 16 vCPUs (AMD EPYC).", "Of these, the runs added for the analysis of the shells (methods run: r²SCAN+rVV10) used 22 vCPU-minutes.", "Of these, the runs added for the analysis of the Fermi level (methods run: r²SCAN+rVV10) used 17 vCPU-minutes.", "A calculation may also rest on runs that weren't added for it."]}}